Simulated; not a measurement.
{"formula": "La3IrO7", "space_group": "Cmcm", "property": "magnetic ordering temperature, exchange couplings and magnons", "method": {"name": "r²SCAN fit to collinear orders' energies, with a classical Monte Carlo", "program": "The DFT code and UppASD 6.0.2", "known_error": "On insulators in our tests, it came within a quarter of the measured ordering temperature for 8 of 17, and was mostly too high."}, "notes": ["The couplings are from the energies of collinear orders, with the relaxed crystal held. 12 runs were made, in cells of up to 44 atoms. The k-meshes have 32 to 60 points.", "The Curie–Weiss temperature is much rougher than an ordering temperature, and can have the wrong sign where couplings compete.", "A coupling's neighbours are the number of such pairs that an atom of its first site has, on average.", "With the same couplings, quantum spins S would have mean-field and Curie–Weiss temperatures (S + 1)/S times as large as these classical ones.", "The values leave out spin–orbit coupling.", "The remaining notes are on the crystal's structure and ground state.", "The ground state's band edges weren't searched for again with spin–orbit coupling, so its gap with that may be too wide. The ground state's two gaps alone don't show whether spin–orbit coupling has inverted the bands.", "The magnetic orders were compared without spin–orbit coupling, which is strong on Ir, and can change which is lowest.", "r²SCAN can choose the wrong magnetic order, or give one to a crystal that really has none."], "caution": "Some of these results are doubtful; see the notes after them.", "values": {"neel_temperature_K": null, "mean_field_temperature_K": 74, "curie_weiss_temperature_K": -95, "model_keeps_the_order": true, "magnon_bandwidth_meV": 16, "fastest_magnon_speed_km_per_s": 8.8, "mean_spins_with_what_they_induce_μB": {"Ir": 2.0}, "chief_couplings": [{"pair": "Ir–Ir", "distance_Å": 3.8, "neighbours": 2, "spins": "opposed", "J_meV": -10.9}, {"pair": "Ir–Ir", "distance_Å": 7.61, "neighbours": 2, "spins": "parallel", "J_meV": -1.4}]}, "structure": {"cell": {"a": 11.264, "b": 7.446, "c": 7.608}, "sites": [["La", "4a", 0, 0, 0], ["La", "8g", 0.2208, 0.3156, 0.25], ["Ir", "4b", 0, 0.5, 0], ["O", "4c", 0, 0.4112, 0.25], ["O", "8g", 0.1299, 0.031, 0.25], ["O", "16h", 0.1249, 0.3199, 0.542]], "relaxed_in": "r²SCAN", "starting_structure": "a calculated one from the Materials Project"}, "ground_state": {"method": "r²SCAN", "program": "dft", "energy_above_hull_meV_per_atom": 0, "magnetic_order": "antiferromagnetic"}, "notes_on_the_results": {"notes": ["They are fitted to E = −Σ J e·e over pairs of unit vectors, so a positive J favours parallel spins. There are 4 couplings, out to 7.6 Å, which take in those of longer bonds. Of the couplings, 2 are too small to tell from none, and taken as none. The fit misses the energies by 0.68 meV per spin, where those energies span 23 meV per spin. So large a misfit could hide weak couplings that matter, so the results are rough.", "All of one atom's couplings add up to: Ir +19.0 meV. In such a sum each counts as positive where it favours this order. In the model, parallel spins lie 22 meV per spin above this order, with the structure held.", "In the model this order is stable against every small turn, so no spiral, canting or other order lies lower.", "In a classical Monte Carlo (UppASD) it orders at 1.8 K, against 74 K in mean field. Its couplings of over a twentieth of the strongest join the spins only into chains. The Monte Carlo's figure then rests on what little holds the order together, and on the shape of the sample that was simulated, so it isn't given as a value. Whether and where the real crystal orders would also depend on quantum fluctuations and on the anisotropy, which is left out.", "The magnons are from linear spin-wave theory without anisotropy. The long waves' speed in the slowest direction couldn't be settled.", "The remaining notes are on the crystal's structure and ground state.", "Without a U, the gap in r²SCAN of a compound with moments on an open d shell can be several times too narrow.", "By the formula's charges, its Ir has four 5d electrons, and in an octahedron spin–orbit coupling usually leaves such an ion with no moment (J = 0). So the real crystal may well have no moments on Ir, and no order of them. In our tests K₂OsBr₆ and Ba₂YIrO₆ kept their moments even with the coupling, though both are really non-magnetic (Warzanowski et al., doi:10.1103/PhysRevB.108.125120, 2023; and Hammerath et al., arXiv:1707.06027, 2017)."]}, "run_times": {"this_property": ["r²SCAN single point, 11 runs (spin-polarised): from 20 s (22 atoms, 60 k-points) to 87 s (44 atoms, 32 k-points) on 16 vCPUs (AMD EPYC), summing to 9.1 min.", "r²SCAN single point (22 atoms, 60 k-points, spin-polarised): 49 s on 4 vCPUs (AMD EPYC).", "UppASD, classical Heisenberg Monte Carlo temperature scan with the model's ground state and spin waves (4 spins and 8 couplings per cell, supercells of some thousands of spins): 22 s on 16 vCPUs (AMD EPYC).", "Together these used 2.6 vCPU-hours."]}}